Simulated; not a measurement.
{"formula": "BaSr4U3O14", "space_group": "Cmce", "property": "electric field gradients and quadrupole couplings", "method": {"name": "r²SCAN", "program": "dft", "known_error": "In our tests on 74 crystals, 83 quadrupole couplings of various elements lay typically 10% from the measured ones, and within 25% four times in five, though small ones can be far off."}, "notes": ["The gradients are for atoms at rest. Vzz is the tensor's principal value of largest size. A coupling is the size of eQVzz/h, for the isotope's tabulated quadrupole moment Q (Stone, IAEA, INDC(NDS)-0833, 2021). A site's number counts its element's sites in the structure's order. The gradients are calculated with harder PAW data than usual, which can change the gradients at elements other than U by about a tenth.", "Spin–orbit coupling is left out, which can move the gradients at and beside U. In our tests it moved some heavy elements' by next to nothing, and Bi's in Bi₂Se₃ by over half.", "The remaining notes are on the crystal's structure and ground state.", "Where empty 5f levels set the gap, that in r²SCAN can be far narrower than a hybrid functional's, and we haven't tested it against measurement.", "With spin–orbit coupling a gap in r²SCAN is usually too narrow, so it needn't be nearer the real one than the gap without."], "caution": "Some of these results are doubtful; see the notes after them.", "structure": {"cell": {"a": 11.394, "b": 11.399, "c": 11.001}, "sites": [["Ba", "4a", 0, 0, 0], ["Sr", "8e", 0.25, 0.0212, 0.25], ["Sr", "8f", 0, 0.2487, 0.2755], ["U", "4b", 0.5, 0, 0], ["U", "8c", 0.25, 0.25, 0], ["O", "8f", 0, 0.0651, 0.6632], ["O", "16g", 0.1267, 0.12, 0.4254], ["O", "16g", 0.1407, 0.1736, 0.1241], ["O", "16g", 0.1701, 0.1373, 0.8826]], "relaxed_in": "r²SCAN", "starting_structure": "a calculated one from the Materials Project"}, "values": {"sites": {"Ba": {"Vzz_1e21_V_per_m2": 11.3, "asymmetry": 0.33, "isotope": "137Ba", "quadrupole_coupling_size_MHz": 64.5, "highest_NQR_line_MHz": 32.8}, "Sr1": {"Vzz_1e21_V_per_m2": 8.56, "asymmetry": 0.26, "isotope": "87Sr", "quadrupole_coupling_size_MHz": 63.1, "highest_NQR_line_MHz": 10.5}, "Sr2": {"Vzz_1e21_V_per_m2": 3.78, "asymmetry": 0.5, "isotope": "87Sr", "quadrupole_coupling_size_MHz": 27.9, "highest_NQR_line_MHz": 4.56}, "U1": {"Vzz_1e21_V_per_m2": -53.9, "asymmetry": 0.78, "Vzz_axis": "at 68° to its shortest bond (to O)"}, "U2": {"Vzz_1e21_V_per_m2": 54.0, "asymmetry": 0.35, "Vzz_axis": "at 61° to its shortest bond (to O)"}, "O1": {"Vzz_1e21_V_per_m2": -1.33, "asymmetry": 0.97, "isotope": "17O", "quadrupole_coupling_size_MHz": 0.822, "highest_NQR_line_MHz": 0.218}, "O2": {"Vzz_1e21_V_per_m2": 1.21, "asymmetry": 0.39, "isotope": "17O", "quadrupole_coupling_size_MHz": 0.747, "highest_NQR_line_MHz": 0.218}, "O3": {"Vzz_1e21_V_per_m2": 1.95, "asymmetry": 0.7, "isotope": "17O", "quadrupole_coupling_size_MHz": 1.21, "highest_NQR_line_MHz": 0.335}, "O4": {"Vzz_1e21_V_per_m2": -2.1, "asymmetry": 0.54, "isotope": "17O", "quadrupole_coupling_size_MHz": 1.3, "highest_NQR_line_MHz": 0.371}}}, "ground_state": {"method": "r²SCAN", "program": "dft", "energy_above_hull_meV_per_atom": 0, "magnetic_order": "none"}, "notes_on_the_results": {"notes": ["Where the asymmetry is near 1, Vzz's sign and axis say little.", "The remaining notes are on the crystal's structure and ground state.", "The ground state's band edges weren't searched for again with spin–orbit coupling, so its gap with that may be too wide."]}, "run_times": {"this_property": ["r²SCAN single point with electric field gradients (44 atoms, 72 k-points, 800 eV cutoff): 2.4 min on 16 vCPUs (AMD EPYC)."]}}